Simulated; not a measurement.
{"material": "amorphous Y₃₇Hf₃₃Zr₃₀ oxide", "nominal_atomic_percent": {"Hf": 11.72, "O": 64.48, "Y": 13.14, "Zr": 10.66}, "how_its_cells_were_made": "The learned potential PET-MAD-S 1.6 cooled 6 melts of about 101 atoms (starting temperature 4300 to 4500 K) at 95 to 290 K/ps, with its pressure corrected to DFT's, to 45% of their starting temperature, and then to 300 K in a few ps. VASP, in r²SCAN+rVV10 without spin, then relaxed each glass's atoms and volume at 0 K. Springs kept the hot anions from pairing. So fast a quench leaves more disorder than a real glass has, and the composition may really crystallise or unmix.", "cell": "Number 4 of 6. One cell's values scatter about the glass's.", "atoms_in_the_cell": {"Hf": 12, "O": 67, "Y": 14, "Zr": 11}, "structure": {"method": "A learned potential's quench, last relaxed in r²SCAN+rVV10 by our DFT code.", "cubic_cell_side_angstrom": 11.064, "positions_angstrom": {"Hf": [[10.77, 4.87, 2.96], [1.71, 1.76, 6.99], [4.07, 1.95, 9.66], [10.46, 7.48, 6.36], [8.33, 5.63, 0.98], [4.73, 10.54, 6.88], [5.03, 7.06, 1.55], [0.91, 1.75, 2.85], [3.07, 4.3, 2.15], [7.82, 9.6, 0.66], [3.5, 5.17, 10.14], [6.27, 4.4, 3.49]], "O": [[0.91, 6.26, 7.39], [3.17, 6.96, 9.22], [9.32, 9.69, 2.0], [6.38, 8.89, 2.04], [6.4, 7.1, 8.29], [4.1, 9.1, 8.15], [10.69, 6.95, 10.08], [7.12, 2.28, 3.1], [9.73, 6.48, 2.33], [1.53, 8.04, 5.08], [8.43, 7.26, 5.62], [8.04, 7.59, 0.39], [2.98, 3.17, 6.28], [10.62, 3.02, 3.81], [6.87, 4.32, 7.57], [8.84, 2.85, 6.24], [7.63, 0.66, 0.38], [1.41, 1.47, 4.87], [9.03, 0.44, 4.9], [10.3, 3.47, 9.75], [10.27, 1.49, 1.45], [0.6, 10.85, 3.06], [3.26, 3.32, 0.07], [2.85, 0.08, 6.36], [5.91, 2.4, 10.23], [1.55, 4.86, 9.83], [1.09, 3.77, 1.72], [3.91, 8.43, 2.83], [6.62, 9.8, 7.15], [0.33, 3.32, 7.28], [4.44, 8.63, 5.37], [1.29, 8.96, 1.43], [5.38, 0.17, 5.13], [5.25, 3.27, 4.83], [7.15, 9.23, 4.6], [3.36, 6.1, 5.99], [8.3, 4.4, 3.91], [5.39, 6.11, 10.71], [8.65, 0.34, 7.8], [8.11, 2.49, 9.24], [6.77, 6.09, 2.23], [5.02, 3.7, 2.01], [8.34, 5.42, 9.97], [6.24, 5.66, 5.24], [0.7, 9.01, 7.29], [0.05, 0.56, 7.17], [9.46, 6.14, 7.68], [10.58, 5.72, 5.04], [5.05, 1.01, 8.09], [6.62, 9.4, 9.99], [9.4, 9.68, 10.36], [4.56, 0.21, 2.67], [1.79, 5.39, 3.62], [9.34, 8.86, 7.65], [7.4, 3.73, 0.6], [10.03, 9.07, 5.04], [3.06, 6.05, 0.92], [1.02, 9.69, 10.09], [4.38, 0.5, 10.94], [4.37, 5.83, 3.14], [10.51, 1.01, 9.78], [2.19, 1.79, 8.94], [1.59, 0.8, 0.93], [9.73, 4.16, 1.29], [4.54, 4.04, 8.83], [2.84, 2.44, 2.91], [4.13, 8.47, 0.23]], "Y": [[1.07, 2.63, 10.73], [8.76, 8.11, 3.45], [1.37, 4.77, 5.86], [6.96, 0.48, 9.21], [2.51, 7.84, 7.26], [0.78, 10.33, 5.18], [5.83, 1.79, 1.35], [3.2, 10.29, 1.2], [8.46, 7.58, 9.29], [4.87, 4.43, 6.58], [3.84, 1.66, 4.61], [8.35, 5.05, 6.04], [1.56, 7.63, 10.86], [6.34, 7.65, 6.17]], "Zr": [[9.0, 2.48, 0.2], [5.38, 9.72, 3.72], [8.75, 2.29, 4.27], [8.43, 10.11, 6.16], [11.02, 10.43, 0.96], [6.73, 4.17, 9.51], [3.06, 7.12, 4.2], [5.11, 8.07, 9.54], [10.68, 10.2, 8.76], [10.81, 5.32, 9.0], [9.74, 2.13, 7.99]]}}, "density": {"method": "The volume that VASP's r²SCAN+rVV10 gave after the learned potential's quench.", "known_error": "It was 4% from the measured density (root mean square) in 45 oxide glasses and dense films.", "g_per_cm3": 6.7}, "thermal_conductivity": {"method": "Calculated by the harmonic theory of Allen and Feldman, in r²SCAN+rVV10 without spin, by our plane-wave PAW DFT code. That relaxed the cell's atoms again at its volume, to 0.003 eV/Å, and found its force constants by perturbation theory, at 500 eV and Γ. They were interpolated to 4×4×4 wavevectors, with the long-ranged forces of the Born charges. A mode's diffusivity sums its couplings to the others by the heat flux, and we gave that sum's delta function a Gaussian's standard deviation of 1 meV, which is four spacings of the lower half of the modes. The modes have Bose–Einstein statistics, and the structure is frozen at every temperature. Anharmonicity, the long free paths of sound waves, any electrons' heat and a film's interfaces are left out.", "known_error": "It usually reads low, and it failed its check on films. For about 55 bulk oxide glasses at room temperature, it gave a median 0.8 of the measured value, and 0.65 to 1.1 for eight in ten. About a quarter of those were measured as diffusivities, which we multiplied by our own heat capacities. For 19 oxide and nitride films the median was 0.8 too, but that range was 0.5 to 1.6, and it predicted the changes between one laboratory's films no better than assuming none. In–Zn and In–Ga–Zn oxides read 0.45 to 0.75, and no oxide of Hf or Zr could be checked. Other temperatures are nearly unchecked, and the cold values can be much lower still, as Si₃N₄'s was at 100 K.", "cautions": ["Some of these results are doubtful; see the notes after them."], "at_300_k_w_per_m_k": 0.916, "along_x_y_and_z_at_300_k_w_per_m_k": [0.908, 0.895, 0.944], "by_temperature_w_per_m_k": {"100 K": 0.461, "150 K": 0.641, "200 K": 0.768, "250 K": 0.855, "300 K": 0.916, "400 K": 0.989, "500 K": 1.03, "600 K": 1.05}, "notes_on_the_results": {"cautions": ["In this cell, the Bragg reflections are near or over our limit for a glass, so there may be some crystalline order."]}}, "dielectric_response": {"method": "Perturbation theory in r²SCAN+rVV10 by our DFT code, on a shifted 2×2×2 mesh, with the ions' part from the harmonic modes at Γ. One soft mode can dominate that part in a cell.", "known_error": "These weren't themselves checked against measurements. In 356 oxide cells both constants were a median 2% above those of a method in VASP, whose static constant erred by about 25% against measured oxides. That one was 1.6 to 1.8 times too high for five of nine films with much La or Zr, and only 0.4 to 0.6 of the four highest measured constants, those of Nb₂O₅, SrTa₂O₆, LaLuO₃ and a bismuth borate.", "electronic_dielectric_constant": 4.31, "static_dielectric_constant": 23.1, "mean_born_charges_e": {"Hf": 4.96, "O": -2.51, "Y": 3.84, "Zr": 4.99}}, "notes_on_the_results": {"remarks": ["1 of the 6 melts showed Bragg peaks at first, and ended amorphous only when cooled again, faster."]}, "run_times": ["r²SCAN+rVV10 relaxation, perturbation theory with a field and Allen–Feldman sums in our DFT code (104 atoms): 713 s on 16 vCPUs (AMD EPYC)."]}